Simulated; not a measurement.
{"series": "Loss of F from CFₙ as a radical, in the gas", "what_changes": "the number of ligands, n", "about": "These values are gathered from the members' own records, and the series may have further members that aren't given here. A pair of members is compared in the methods that have both. The methods disagree on it if two put it in opposite orders, each by more than any stated margin, and it's otherwise too close to tell if one is within that margin. Signs are counted likewise. A percentage is null where the mean size is within the margin. Agreement between methods doesn't show that they're right.", "quantities": [{"quantity": "the reaction's enthalpy at 298 K, in kJ/mol", "methods_and_checks": ["Single points, in Gaussian bases, on PBE0-D3(BJ) structures, with shared vibrational and spin–orbit terms. CCSD(T) is in a triple-zeta basis, with MP2's correction to quadruple zeta. A member may never have been made. The check that follows covers only the members that are marked as within it. On 36 measured main-group bond enthalpies (nearly all to H, halogens or alkyls, and none of them to Ga or In), ωB97M-V is off by a mean of 10 kJ/mol (3.1%), and passes the marks that were set beforehand."], "members": [{"member": "CF4", "note": "It's within the check.", "ωB97M-V": 544.7, "PBE0-D3(BJ)": 525.4, "r²SCAN-D4": 525.0, "ωB97M(2)": 539.4, "CCSD(T)": 540.4}, {"member": "CF3", "note": "It's within the check.", "ωB97M-V": 344.9, "PBE0-D3(BJ)": 376.9, "r²SCAN-D4": 387.6, "ωB97M(2)": 347.2, "CCSD(T)": 345.7}, {"member": "CF2", "note": "It's within the check.", "ωB97M-V": 522.0, "PBE0-D3(BJ)": 509.7, "r²SCAN-D4": 513.2, "ωB97M(2)": 516.3, "CCSD(T)": 511.8}, {"member": "CF", "note": "It's within the check.", "ωB97M-V": 556.7, "PBE0-D3(BJ)": 557.4, "r²SCAN-D4": 556.9, "ωB97M(2)": 545.3, "CCSD(T)": 539.5}], "agreement": {"margin": 4.0, "all methods": {"on_each_member's_sign": {"agree": 4, "disagree": 0}, "on_each_pair's_order": {"agree": 5, "disagree": 0, "too_close_to_tell": 1}}, "PBE0-D3(BJ) against ωB97M-V": {"on_each_member's_sign": {"agree": 4, "disagree": 0}, "on_each_pair's_order": {"agree": 6, "disagree": 0}, "mean_difference": 0.275, "mean_absolute_difference_as_percent_of_the_mean_size": 3.3, "mean_absolute_difference_in_changes_between_members_as_percent_of_their_mean_size": 25.4}, "r²SCAN-D4 against ωB97M-V": {"on_each_member's_sign": {"agree": 4, "disagree": 0}, "on_each_pair's_order": {"agree": 6, "disagree": 0}, "mean_difference": 3.6, "mean_absolute_difference_as_percent_of_the_mean_size": 3.6, "mean_absolute_difference_in_changes_between_members_as_percent_of_their_mean_size": 29.8}, "ωB97M(2) against ωB97M-V": {"on_each_member's_sign": {"agree": 4, "disagree": 0}, "on_each_pair's_order": {"agree": 6, "disagree": 0}, "mean_difference": -5.03, "mean_absolute_difference_as_percent_of_the_mean_size": 1.3, "mean_absolute_difference_in_changes_between_members_as_percent_of_their_mean_size": 6.3}, "CCSD(T) against ωB97M-V": {"on_each_member's_sign": {"agree": 4, "disagree": 0}, "on_each_pair's_order": {"agree": 5, "disagree": 0, "too_close_to_tell": 1}, "mean_difference": -7.73, "mean_absolute_difference_as_percent_of_the_mean_size": 1.7, "mean_absolute_difference_in_changes_between_members_as_percent_of_their_mean_size": 9.1}}}, {"quantity": "the length of the bond that breaks, in Å", "methods_and_checks": ["Relaxed in PBE0-D3(BJ), in the DFT code. On 33 measured gas-phase bond lengths, PBE0-D3(BJ) is off by a mean of 0.009 Å (0.5%), and passes the marks that were set beforehand."], "members": [{"member": "CF4", "PBE0-D3(BJ)": 1.318}, {"member": "CF3", "PBE0-D3(BJ)": 1.313}, {"member": "CF2", "PBE0-D3(BJ)": 1.296}, {"member": "CF", "PBE0-D3(BJ)": 1.269}]}]}